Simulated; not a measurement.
{"formula": "C17H16N2", "space_group": "P-1", "property": "Bader charges", "method": {"name": "r²SCAN+rVV10, with Bader's analysis of the density", "program": "our DFT code", "known_error": "In our tests on over 100 crystals, our DFT code's and VASP's mean charges of an element differed by 0.01 e in the median, and by about 0.3 e at most, in perchlorates, where our DFT code's match a calculation with all the electrons."}, "notes": ["Sites are numbered by element in the order of the structure's list, and are given only where an element's atoms differ by 0.05 e or more.", "A Bader charge is not an oxidation state: in a salt it's usually smaller, and in an alloy it also counts how the atoms share the space.", "Our own script averages the atoms' charges, and gives any maximum of the density on a bond between two like atoms of a non-metal or metalloid to those atoms.", "The remaining notes are on the crystal's structure and ground state.", "In a crystal of molecules, the gap in r²SCAN+rVV10 was typically 35 to 45% narrower than by G₀W₀ in our tests."], "structure": {"cell": {"a": 7.842, "b": 8.358, "c": 9.931, "alpha": 82.32, "beta": 89.11, "gamma": 79.53}, "sites": [["C", "2i", 0.0334, 0.3086, 0.4294], ["C", "2i", 0.0175, 0.754, 0.6836], ["C", "2i", 0.0449, 0.7225, 0.4459], ["C", "2i", 0.1475, 0.848, 0.6713], ["C", "2i", 0.1803, 0.2139, 0.9666], ["C", "2i", 0.1766, 0.8158, 0.4332], ["C", "2i", 0.1972, 0.3761, 0.9703], ["C", "2i", 0.2272, 0.8778, 0.5472], ["C", "2i", 0.2529, 0.9122, 0.0635], ["C", "2i", 0.2574, 0.8536, 0.3002], ["C", "2i", 0.2729, 0.0882, 0.0575], ["C", "2i", 0.3091, 0.4137, 0.0644], ["C", "2i", 0.3867, 0.1259, 0.152], ["C", "2i", 0.4061, 0.289, 0.1527], ["C", "2i", 0.4272, 0.2543, 0.6216], ["C", "2i", 0.4419, 0.8776, 0.3005], ["C", "2i", 0.4367, 0.4236, 0.6601], ["H", "2i", 0.0059, 0.6752, 0.357], ["H", "2i", 0.0454, 0.269, 0.2197], ["H", "2i", 0.0929, 0.1842, 0.8936], ["H", "2i", 0.1351, 0.3816, 0.42], ["H", "2i", 0.1238, 0.4732, 0.8994], ["H", "2i", 0.1869, 0.9009, 0.7569], ["H", "2i", 0.1715, 0.8971, 0.9796], ["H", "2i", 0.3268, 0.9532, 0.5389], ["H", "2i", 0.3223, 0.5402, 0.0673], ["H", "2i", 0.2998, 0.2226, 0.6435], ["H", "2i", 0.3355, 0.5173, 0.6078], ["H", "2i", 0.3805, 0.8334, 0.0564], ["H", "2i", 0.4188, 0.4244, 0.7693], ["H", "2i", 0.4379, 0.542, 0.3667], ["H", "2i", 0.4488, 0.2552, 0.5122], ["H", "2i", 0.4976, 0.3145, 0.2241], ["N", "2i", 0.1676, 0.8679, 0.1912], ["N", "2i", 0.4936, 0.0045, 0.2375]], "relaxed_in": "r²SCAN+rVV10", "starting_structure": "a measured one from the Crystallography Open Database"}, "values": {"mean_charges_e": {"C": 0.1, "H": 0.05, "N": -1.24}, "charges_of_unlike_sites_e": {"C1": -0.04, "C2": -0.04, "C3": -0.04, "C4": -0.02, "C5": -0.05, "C6": -0.03, "C7": -0.05, "C8": -0.04, "C9": 0.35, "C10": 0.72, "C11": -0.02, "C12": -0.05, "C13": 0.4, "C14": -0.04, "C15": 0.02, "C16": 0.71, "C17": -0.03, "H1": 0.06, "H2": 0.06, "H3": 0.1, "H4": 0.04, "H5": 0.05, "H6": 0.07, "H7": 0.03, "H8": 0.05, "H9": 0.05, "H10": 0.04, "H11": 0.03, "H12": 0.04, "H13": 0.02, "H14": 0.0, "H15": 0.03, "H16": 0.06, "N1": -1.19, "N2": -1.29}, "mean_basin_volumes_Å3": {"C": 10.1, "H": 6.8, "N": 15.8}}, "ground_state": {"method": "r²SCAN+rVV10", "program": "our DFT code", "energy_above_hull_meV_per_atom": 181, "magnetic_order": "none"}, "notes_on_the_results": {"notes": ["The remaining notes are on the crystal's structure and ground state.", "Its volume ends 7% smaller than in the measured structure from which it began. The calculation leaves out thermal and zero-point expansion."]}, "run_times": {"this_property": ["Our DFT code, r²SCAN+rVV10 single point with Bader charges (70 atoms, 64 k-points): 25 s on 16 vCPUs (AMD EPYC)."]}}